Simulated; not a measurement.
{"formula": "FeCuSb4", "space_group": "P2/m", "property": "Bader charges", "method": {"name": "r²SCAN, with Bader's analysis of the density", "program": "our DFT code", "known_error": "In our tests on over 100 crystals, our DFT code's and VASP's mean charges of an element differed by 0.01 e in the median, and by about 0.3 e at most, in perchlorates, where our DFT code's match a calculation with all the electrons."}, "notes": ["A Bader charge is not an oxidation state: in a salt it's usually smaller, and in an alloy it also counts how the atoms share the space.", "Our own script averages the atoms' charges, and gives any maximum of the density on a bond between two like atoms of a non-metal or metalloid to those atoms.", "Electrons between the atoms, as in an electride, count as an atom's unless the density has a maximum there.", "The values leave out spin–orbit coupling.", "The remaining notes are on the crystal's structure and ground state.", "r²SCAN puts the magnetic metals Cr, Fe and Co too low in energy beside many of their compounds, so one that has been made can seem unstable, most of all where that element is among its competing phases.", "r²SCAN can give a metal moments that are too large, or that the real one lacks, and can choose the wrong order."], "caution": "The crystal's structure or ground state is in some doubt; see the notes after the results.", "structure": {"cell": {"a": 5.45, "b": 3.775, "c": 6.485, "beta": 89.76}, "sites": [["Fe", "1a", 0, 0, 0], ["Cu", "1h", 0.5, 0.5, 0.5], ["Sb", "2m", 0.1982, 0, 0.6462], ["Sb", "2n", 0.2867, 0.5, 0.1352]], "relaxed_in": "r²SCAN", "starting_structure": "a calculated one from the Open Quantum Materials Database"}, "values": {"mean_charges_e": {"Fe": 0.06, "Cu": -0.11, "Sb": 0.01}, "mean_basin_volumes_Å3": {"Fe": 13.5, "Cu": 14.7, "Sb": 26.3}}, "ground_state": {"method": "r²SCAN", "program": "our DFT code", "energy_above_hull_meV_per_atom": 91, "magnetic_order": "antiferromagnetic", "kind_of_order_is_decided_in_this_method": false}, "notes_on_the_results": {"notes": ["The remaining notes are on the crystal's structure and ground state.", "The magnetic order is undecided, since the lowest states are too close to rank with confidence.", "In its magnetic order, a distortion shifts atoms by up to 0.01 Å, which is averaged out in the structure that is given."]}, "run_times": {"this_property": ["Our DFT code, r²SCAN single point with Bader charges (24 atoms, 162 k-points, spin-polarised): 2.5 min on 16 vCPUs (AMD EPYC)."]}}